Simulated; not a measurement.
{"step": "Al(acac)(CH3)* → Al(acac)* + CH3*", "abbreviations": {"acac": "acetylacetonate, C5H7O2"}, "face": "RuAl(110)", "about": "Part of a network of reactions for the thermal atomic layer deposition of RuAl on itself. The slab was cut from the crystal at rev-vdW-DF2's lattice (a = 2.993 Å), and is 6.3 Å thick, with its lowest 50% of atoms held and Al and Ru outermost. In rev-vdW-DF2 its surface energy is 42% above that of the lowest face that was tried, (100), at chemical potentials midway between those of the film's equilibria with its two neighbouring solids. In rev-vdW-DF2's tests of this slab with Cl, CO and an adatom, a finer k-mesh than the energies' moved an energy of adsorption by up to 0.007 eV (0.4%), a wider cell (where the site was the same) by 0.01 eV (0.6%), and more held layers by 0.05 eV (2.7%), where the percentages are of those energies' mean size. The clean slab has no moment in rev-vdW-DF2, but r²SCAN+rVV10 has a magnetic state that is 1 meV an atom lower, which isn't used.", "method": "Plane-wave PAW DFT in our DFT code. rev-vdW-DF2 made the structures and vibrations, from starts that learned potentials proposed, and r²SCAN+rVV10, optB88-vdW and RPBE are single points on those structures. optB88-vdW is close kin to rev-vdW-DF2, so their agreement shows little, and RPBE has no dispersion, so it binds large fragments too weakly. A star marks what is adsorbed. Each fragment is alone in its cell on a clean face, where a film that grows is crowded and rough. Energies are electronic, with no zero-point energy unless they say so. The slab is Al32Ru32, with its lowest 32 atoms held, in a cell of 1.01 nm² by 25 Å, with a dipole correction. Its k-mesh is 2×2 shifted for structures and 3×3 for energies, which are extrapolated from a Gaussian smearing of 0.2 eV. Each energy had a search for lower electronic states. rev-vdW-DF2's also tested for a magnet, and the other methods have spin only where it found one. Wavenumbers are with the slab held still, so by the reduced mass the stretch of a bond to one of its atoms is too low, by up to about half where that atom is much the lighter. Reactants and products are each at their lowest found, and apart, from runs that aren't among those timed here. Atoms count as bonded within 1.22 times the sum of their covalent radii plus 0.1 Å, and hollows of different stacking aren't told apart.", "search": "The learned potential PET-MAD began 18 scans and 40 guesses with the bonds half made, and refined the lowest, which it also tried at 24 other places. Another learned potential climbed from 32 copies of the lowest tops. DFT tried 2 of the lowest paths, and a lower one may exist. Moves between sites and conformers are taken to be faster than the step. One calculator jumped between all these structures, which is the likely cause of any warning on its trajectory's energy.", "known_errors": ["Against 15 barriers of small molecules on Ru, Rh, Ir and NiAl, derived from measurements (three are those of functionals that match molecular beams, one of them RPBE), the mean absolute error was 0.41 eV (46% of the mean size) in rev-vdW-DF2, 0.50 (55%) in r²SCAN+rVV10, 0.35 (39%) in optB88-vdW and 0.16 (18%) in RPBE. On average rev-vdW-DF2 put the 7 from the gas 0.56 eV (77%) too low, the 5 splittings on the surface 0.29 eV (31%) too low and the 3 recombinations 0.28 eV (22%) too high. In rev-vdW-DF2, 29 differences between them of over 0.2 eV (0.87 on average) were 58% off, and 86% had the right sign. So rev-vdW-DF2 missed our pass mark (0.2 eV and 25%, with differences under 50% off and 85% right in sign). RPBE met it. Trends between faces are barely tested. No measured case had a halogen, a precursor or a large ligand, or was on Mo or a silicide.", "In all 26 whole reactions that were checked against tabulated enthalpies (of metal halides, carbonyls and RuO₄), all four methods put the way from the gaseous precursor to the film too far uphill, by a mean 1.6 to 1.9 eV a molecule (47% to 57% of the mean size). Their spread doesn't show this error, and how it's shared among the steps is unknown.", "A random 162 steps were searched again on PET-MAD alone, about three times as hard and from another seed. In rev-vdW-DF2 its top was over 0.1 eV lower (about 14% of a typical barrier) in 24, and that much higher in 11. Only 10 of the lower ones were converged saddles that lead to the products, and those were at most 0.5 eV lower.", "As a test of the program alone, VASP made r²SCAN+rVV10 single points on the same structures for 1099 steps of smaller fragments without spin. Its barriers differed from our DFT code's by a mean 0.004 eV (0.6% of their mean size), and by at most 0.03."], "outcome": "The top is a saddle that was converged on DFT's forces, with a negative curvature along its mode. DFT relaxations from its two sides gave the structures before and after it. Those could stop at 0.05 eV/Å, so either may be a shelf and no true minimum.", "top_above_the_reactants_eV": {"rev-vdW-DF2": 0.5, "r²SCAN+rVV10": 0.58, "optB88-vdW": 0.4, "RPBE": -0.46, "range": "1.04 eV, 214% of their mean size (0.18 eV without RPBE)"}, "reaction_energy_eV": {"rev-vdW-DF2": 0.44, "r²SCAN+rVV10": 0.49, "optB88-vdW": 0.41, "RPBE": -0.53, "range": "1.02 eV, 218% of their mean size (0.08 eV without RPBE)", "signs": "differ, but only by RPBE's"}, "rates": {"about": "By transition-state theory, at kT/h over the highest in free energy of the top and the two sides, with no tunnelling, diffusion or count of equivalent paths. Where two fragments meet, a constant is per site, and is to be multiplied by both coverages. The adsorbate's atoms vibrate harmonically on a rigid slab, with imaginary modes and those under 50 cm⁻¹ raised to that, which understates the entropy of what is loosely bound.", "°C": [200, 300, 400], "forward": {"rev-vdW-DF2_zero_point_change_to_the_top_eV": 0.08, "rev-vdW-DF2_prefactor_over_the_top_at_300_°C_per_s": "5.0e+14", "log10_rate_constant_per_s": {"rev-vdW-DF2": [8.4, 9.5, 10.4], "r²SCAN+rVV10": [7.6, 8.9, 9.8], "optB88-vdW": [9.5, 10.5, 11.2], "RPBE": [13.0, 13.1, 13.1], "range": [5.4, 4.2, 3.3], "range_without_RPBE": [1.9, 1.6, 1.4]}}, "backward": {"rev-vdW-DF2_zero_point_change_to_the_top_eV": 0.03, "rev-vdW-DF2_prefactor_over_the_top_at_300_°C_per_s": "5.4e+12", "log10_rate_constant_per_s": {"rev-vdW-DF2": [11.8, 12.0, 12.1], "r²SCAN+rVV10": [11.5, 11.8, 11.9], "optB88-vdW": [12.5, 12.6, 12.6], "RPBE": [6.0, 6.9, 7.6], "range": [6.5, 5.7, 5.0], "range_without_RPBE": [1.0, 0.8, 0.7]}}}, "in_rev-vdW-DF2": {"apart": {"Al(acac)(CH3)*": "Al to 2 Al and 1 Ru; C to 1 Ru (×3); O to 1 Al (×2); C to 1 Al and 1 Ru; H to 1 Ru", "Al(acac)*": "Al to 2 Al and 2 Ru", "CH3*": "C to 1 Al and 2 Ru"}, "along_the_path": {"before": {"eV_against_the_top_on_the_structures_mesh": -0.1, "parting_Al1–C2_Å": 2.07, "bonded": "Al to 2 Al and 2 Ru; C to 1 Ru"}, "top": {"eV_against_the_top_on_the_structures_mesh": 0.0, "parting_Al1–C2_Å": 2.45, "bonded": "Al to 2 Al and 2 Ru; C to 1 Ru"}, "after": {"eV_against_the_top_on_the_structures_mesh": -0.11, "parting_Al1–C2_Å": 3.02, "bonded": "Al to 2 Al and 2 Ru; C to 2 Ru; H to 1 Ru"}}, "at_the_top": {"bonds_to_the_slab_Å": {"Al1–Ru(s)": [2.41, 2.54], "Al1–Al(s)": [2.89, 2.9], "C2–Ru(s)": [2.24]}, "own_bonds_Å": {"Al1–C2": 2.45, "C6–C10": 1.49, "Al1–O11": 1.84, "C10–O11": 1.3, "C10–C12": 1.4, "C12–C14": 1.4, "C14–C15": 1.49, "Al1–O19": 1.84, "C14–O19": 1.3}, "bader_charge_e": 0.77, "bader_charges_e": {"Al1": 2.12, "C2": -0.39, "C6": 0.01, "C10": 0.72, "O11": -1.3, "C12": -0.05, "C14": 0.72, "C15": 0.02, "O19": -1.3}, "work_function_eV": {"clean": 4.91, "with_it": 3.57}, "d_band_centre_of_the_bonded_atoms_when_clean_eV": -0.83, "largest_move_of_a_slab_atom_Å": 0.21, "wavenumbers_cm-1": "113i 25 28 39 94 99 112 116 131 156 161 169 224 237 265 367 386 391 409 528 534 604 634 636 690 711 781 933 936 999 1006 1010 1016 1169 1207 1283 1338 1345 1352 1366 1400 1408 1413 1426 1427 1516 1521 2633 2903 2916 2928 2961 2996 2999 3055 3056 3120", "structure_Å": "Al1 0.00 0.00 1.97; C2 -1.45 -1.96 2.23; H3 -2.07 -1.28 2.84; H4 -0.62 -2.34 2.86; H5 -2.10 -2.86 2.10; C6 3.25 0.04 4.40; H7 3.30 -1.01 4.72; H8 3.60 0.70 5.21; H9 3.92 0.14 3.53; C10 1.86 0.37 3.95; O11 1.32 -0.50 3.14; C12 1.21 1.54 4.35; H13 1.73 2.22 5.02; C14 -0.11 1.85 3.99; C15 -0.80 3.07 4.51; H16 -0.94 3.77 3.66; H17 -1.81 2.81 4.86; H18 -0.24 3.57 5.30; O19 -0.81 1.11 3.19; Al(s) -1.71 1.22 -0.04; Al(s) 1.70 -1.19 -0.04; Ru(s) 0.90 1.29 -0.02; Ru(s) -0.92 -1.28 0.16"}}, "notes": ["In RPBE the top lies below the reactants or the products, so the barrier is only the rise to the higher of those."], "run_times": ["a search for a fragment's poses with the learned potential PET-MAD (83 atoms): 579 s on 16 vCPUs (Intel Xeon).", "a search for a step's saddles with the learned potential PET-MAD (83 atoms): 1,676 s on 16 vCPUs (Intel Xeon).", "rev-vdW-DF2 search for a saddle and its ends in our DFT code, with the learned potential PET-MAD choosing the steps, 2 runs (83 atoms): 346 to 388 s each on 16 vCPUs (AMD EPYC).", "rev-vdW-DF2 relaxation of a slab in our DFT code (64 atoms): 22 s on 16 vCPUs (AMD EPYC).", "rev-vdW-DF2 single point on a slab in our DFT code, with a search for lower electronic states, 3 runs (64 to 83 atoms): 15 to 615 s each on 16 vCPUs (AMD EPYC, Intel Xeon).", "r²SCAN+rVV10 single point on a slab in our DFT code, with a search for lower electronic states, 2 runs (64 to 83 atoms): 202 to 220 s each on 16 vCPUs (AMD EPYC, Intel Xeon).", "optB88-vdW single point on a slab in our DFT code, with a search for lower electronic states, 2 runs (64 to 83 atoms): 29 to 67 s each on 16 vCPUs (AMD EPYC, Intel Xeon).", "RPBE single point on a slab in our DFT code, with a search for lower electronic states, 2 runs (64 to 83 atoms): 24 to 29 s each on 16 vCPUs (AMD EPYC).", "searches for saddles and their ends with a learned potential, and not DFT (83 atoms): 15 s on one shared H100.", "rev-vdW-DF2 force constants of an adsorbate by finite differences in our DFT code, 4 runs (83 atoms): 342 to 568 s each on 16 vCPUs (AMD EPYC, Intel Xeon)."]}